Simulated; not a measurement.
{"formula": "BiAlTeCl4", "space_group": "I-4", "property": "electronic permittivity and Born charges", "method": {"name": "HSE06 perturbation theory, with the ions held, on the structure from r²SCAN+rVV10", "program": "dft", "known_error": "In our tests of HSE06 on 19 crystals without moments, the electronic permittivity was typically 2% from the measured one, and at worst 35% too low."}, "notes": ["The indices and the reflectance, at normal incidence, hold well below the gap and above the vibrations, and the polarisability is by Clausius and Mossotti's relation. A single permittivity is a mean over directions, and the single index and the reflectance follow from the mean electronic permittivity. The principal indices are listed lowest first, and the birefringence is their spread.", "Tensors have x along a and y in the plane of a and b, and a Born tensor is that of the atom at its site's listed position, with a row for each direction of the field. An element's sites are numbered in the structure's order.", "The structure's stability wasn't tested in HSE06.", "The remaining notes are on the crystal's structure and ground state.", "Without spin–orbit coupling, the gap in r²SCAN+rVV10 of a compound of Pb, Bi or Po can be far wider than the real one, as it is in PbTe and Bi₂Te₃.", "With spin–orbit coupling a gap in r²SCAN+rVV10 is usually too narrow, so it needn't be nearer the real one than the gap without."], "caution": "Some of these results are doubtful; see the notes after them.", "values": {"electronic_permittivity": 3.87, "refractive_index": 1.97, "principal_refractive_indices": [1.958, 1.972, 1.972], "birefringence": 0.014, "reflectance_below_the_gap": 0.106, "electronic_polarisability_Å3_per_formula_unit": 24.9, "electronic_permittivity_tensor": [[3.89, 0, 0], [0, 3.89, 0], [0, 0, 3.83]], "born_charges_e": [{"site": "Bi", "mean": 2.74, "tensor": [[2.38, 0.22, 0.12], [0.2, 2.94, 0.94], [-0.06, 0.81, 2.9]]}, {"site": "Al", "mean": 2.88, "tensor": [[3.42, 0.16, -0.04], [0.17, 2.67, 0.26], [0.27, 0.86, 2.54]]}, {"site": "Te", "mean": -0.57, "tensor": [[-0.7, 0.14, -0.21], [0.15, -0.39, -0.33], [-0.29, -0.36, -0.63]]}, {"site": "Cl1", "mean": -1.34, "tensor": [[-0.58, -0.31, -0.22], [-0.15, -1.38, -0.79], [-0.12, -0.78, -2.06]]}, {"site": "Cl2", "mean": -1.15, "tensor": [[-2.02, 0.58, -0.26], [0.41, -0.78, 0.11], [-0.24, 0.15, -0.65]]}, {"site": "Cl3", "mean": -1.28, "tensor": [[-1.22, 0.71, 0.12], [0.97, -1.66, -0.2], [-0.19, 0.17, -0.95]]}, {"site": "Cl4", "mean": -1.28, "tensor": [[-1.98, -0.31, -0.74], [-0.56, -0.71, -0.07], [-0.41, 0.06, -1.15]]}]}, "structure": {"cell": {"a": 12.208, "c": 11.465}, "sites": [["Bi", "8g", 0.0581, 0.1652, 0.1242], ["Al", "8g", 0.0728, 0.2997, 0.4576], ["Te", "8g", 0.0556, 0.1585, 0.8612], ["Cl", "8g", 0.0487, 0.1366, 0.3877], ["Cl", "8g", 0.0781, 0.6326, 0.5142], ["Cl", "8g", 0.112, 0.6477, 0.1848], ["Cl", "8g", 0.1845, 0.2947, 0.6028]], "relaxed_in": "r²SCAN+rVV10", "starting_structure": "a measured one from the Crystallography Open Database"}, "ground_state": {"method": "r²SCAN+rVV10", "program": "dft", "energy_above_hull_meV_per_atom": 10, "magnetic_order": "none"}, "notes_on_the_results": {"notes": ["Spin–orbit coupling more than halves the gap in r²SCAN+rVV10, so these values, which leave it out, may be far off."]}, "run_times": {"this_property": ["HSE06 single point (28 atoms, 2×2×2 k-mesh): 67 s on 16 vCPUs (Intel Xeon).", "HSE06 DFPT permittivity and Born charges with their ground state (28 atoms, 2×2×2 k-mesh, further k-points of its own for the field's response): 2.2 min on 32 vCPUs (Intel Xeon).", "Together these used 88 vCPU-minutes."]}}